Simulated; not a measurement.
{"formula": "Sc2ZrRu5B2", "space_group": "P4/mbm", "property": "orbital make-up of the electronic states", "method": {"name": "r²SCAN, with Löwdin's projections of the states", "program": "our DFT code", "known_error": "In our tests on 61 crystals, our DFT code and VASP agreed within 0.05 eV on a centre and 1 point on a share nine times in ten, but another choice of orbitals often changes a share by 10 to 60% of itself, and typically moves a centre by 0.1 eV, or by 0.3 for an early metal's d and 0.7 for a metal's p."}, "notes": ["Our DFT code projects the states on free atoms' orbitals, made orthogonal by Löwdin's method, and our own script averages over energy, so counts and shares are approximate.", "A shell's centre is the mean energy of the middle 80% of its filled states, over all its element's atoms, and its marks are the means around their 10% and 90% points. Its count includes its share of the bonds, so a formally empty shell has one too.", "Energies are from the Fermi level, and states are counted down to −12 eV, or −17 for Sc 3d, Zr 4d and B 2p. A shell may have gaps between its marks, so its centre is a mean and needn't be a level. Weight in a distant band can pull a mark far out, and the centre too.", "Densities of states are of both spins, and are converged to about 5%, except beside narrow peaks and in dips. Those at the Fermi level are averaged over about 0.1 eV, so beside a steep edge they take in its tail.", "The rest of the states lies in shells that aren't named, such as most elements' outer s, or in no orbital, as between the atoms. Most metals' empty p shells aren't projected on, so their neighbours' counts and shares take in part of that weight.", "The d shell of Sc is wide enough to take in part of the neighbours' states, so its weight in the filled states and at the Fermi level can be too high."], "values": {"filled_shells": {"Sc 3d": {"electrons_per_atom": 1.7, "centre_eV": -1.97, "lower_mark_eV": -4.6, "upper_mark_eV": -0.4}, "Zr 4d": {"electrons_per_atom": 3.0, "centre_eV": -2.37, "lower_mark_eV": -4.2, "upper_mark_eV": -0.7}, "Ru 4d": {"electrons_per_atom": 7.4, "centre_eV": -2.3, "lower_mark_eV": -4.7, "upper_mark_eV": -0.5}, "B 2p": {"electrons_per_atom": 2.4, "centre_eV": -3.89, "lower_mark_eV": -5.4, "upper_mark_eV": -1.1}}, "states_at_the_fermi_level_per_eV_per_atom": 0.65, "mean_states_per_eV_per_atom_in_ranges_from_the_fermi_level": {"−1.5 to 0 eV": 1.15, "−0.3 to 0 eV": 0.78, "0 to 0.3 eV": 0.6, "0 to 1.5 eV": 0.3}, "shares_at_the_fermi_level_percent": {"Ru 4d": 64, "Sc 3d": 11, "B 2p": 6, "Zr 4d": 5, "the rest": 15}, "states_at_the_fermi_level_per_eV_per_atom_of_its_element": {"Sc 3d": 0.34, "Zr 4d": 0.34, "Ru 4d": 0.83, "B 2p": 0.19}}, "structure": {"cell": {"a": 9.495, "c": 3.084}, "sites": [["Sc", "4g", 0.1737, 0.6737, 0], ["Zr", "2a", 0, 0, 0], ["Ru", "2c", 0, 0.5, 0.5], ["Ru", "8j", 0.0735, 0.2205, 0.5], ["B", "4g", 0.3784, 0.8784, 0]], "relaxed_in": "r²SCAN", "starting_structure": "a calculated one from the Alexandria database"}, "ground_state": {"method": "r²SCAN", "program": "our DFT code", "energy_above_hull_meV_per_atom": 71, "magnetic_order": "none"}, "notes_on_the_results": {"notes": ["Within 1.5 eV of the Fermi level the density of states, per eV and atom and averaged over about 0.1 eV, is highest (1.38) at −1.00 eV. Within 1.5 eV of the Fermi level it is lowest (0.057) at +1.10 eV."]}, "run_times": {"this_property": ["Our DFT code, r²SCAN single point with density of states (20 atoms, 192 k-points, 1,029-point k-mesh for the density of states): 34 s on 16 vCPUs (Intel Xeon)."]}}